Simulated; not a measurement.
{"formula": "CsRe(H3PO4)(HPO4)2", "space_group": "P-1", "property": "altermagnetism and spin splitting", "method": {"name": "r²SCAN", "program": "dft", "known_error": "Its classing of a given order agreed with a second analysis for all 137 antiferromagnets in our tests, so it is as sure as the calculated order and structure."}, "notes": ["The values leave out spin–orbit coupling.", "The remaining notes are on the crystal's structure and ground state.", "The magnetic orders were compared without spin–orbit coupling, which is strong on Re, and can change which is lowest.", "r²SCAN can choose the wrong magnetic order, or give one to a crystal that really has none."], "caution": "The crystal's structure or ground state is in some doubt; see the notes after the results.", "structure": {"cell": {"a": 8.675, "b": 8.668, "c": 8.818, "alpha": 116.86, "beta": 102.05, "gamma": 97.34}, "sites": [["Cs", "2i", 0.1541, 0.2617, 0.4301], ["Re", "2i", 0.0605, 0.5418, 0.1412], ["H", "2i", 0.2035, 0.9744, 0.9825], ["H", "2i", 0.301, 0.9729, 0.7346], ["H", "2i", 0.4303, 0.7391, 0.3204], ["H", "2i", 0.4339, 0.3041, 0.9391], ["H", "2i", 0.443, 0.701, 0.7773], ["P", "2i", 0.1748, 0.2283, 0.8898], ["P", "2i", 0.2628, 0.7433, 0.9987], ["P", "2i", 0.3734, 0.7436, 0.5461], ["O", "2i", 0.0323, 0.2417, 0.7608], ["O", "2i", 0.1221, 0.5996, 0.8296], ["O", "2i", 0.1648, 0.3345, 0.0824], ["O", "2i", 0.1738, 0.0362, 0.8384], ["O", "2i", 0.2006, 0.6379, 0.4353], ["O", "2i", 0.2175, 0.9273, 0.0686], ["O", "2i", 0.2654, 0.6966, 0.15], ["O", "2i", 0.3338, 0.3219, 0.875], ["O", "2i", 0.3857, 0.9437, 0.6705], ["O", "2i", 0.4227, 0.7504, 0.9587], ["O", "2i", 0.4584, 0.6625, 0.655], ["O", "2i", 0.5114, 0.2568, 0.5685]], "relaxed_in": "r²SCAN", "starting_structure": "a calculated one from the Open Quantum Materials Database"}, "values": {"is_altermagnet": false, "largest_spin_moment_within_a_sphere_μB": 0.67}, "ground_state": {"method": "r²SCAN", "program": "dft", "energy_above_hull_meV_per_atom": 0, "magnetic_order": "antiferromagnetic"}, "notes_on_the_results": {"notes": ["In the calculated order, spins are opposed in all of the Re–Re pairs at 2.22 Å. The real crystal's pattern can be another.", "It isn't an altermagnet, since an inversion takes one spin's atoms to the other's, which makes the two spins' bands the same at every k-point. None of the orders that were searched is one.", "The remaining notes are on the crystal's structure and ground state.", "Without a U, the gap in r²SCAN of a compound with moments on an open d shell can be several times too narrow."]}}